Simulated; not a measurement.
{"formula": "In3Ga12Sn", "space_group": "P4/mmm", "property": "optical response and colour of a metal", "method": {"name": "r²SCAN", "program": "dft", "known_error": "In our tests on 21 metals, its reflectance near 633 nm missed the measured one by 4 percentage points in the median, but by 19 to 28 in copper, TiN and AuAl₂, and in an earlier test by 38 in VN."}, "notes": ["The spectrum is that of independent particles, without local fields or spin–orbit coupling. The free electrons' damping isn't calculated, but taken as 0.1 eV. The transitions between bands are smeared by 0.1 eV, and their lifetimes, which would smooth peaks and dips, are left out.", "A reflectance is a flat surface's at normal incidence, and the colour is that of its mirror reflection in daylight. They and ε are means over polarisations. The film is free-standing and has that mean ε, and the sunlight is AM1.5G. The sphere is far smaller than the wavelength, and a value for a range is a mean over photon energy.", "The lowest plasmon is taken as the first energy at which ε₁ rises through zero with an ε₂ under 2, or under 5 if that zero is sharp. The strongest peak of energy loss can lie far higher. Over 8 eV ε₁ often grazes zero, so the plasmon can be many eV wide, and another zero could have counted. Its energy hasn't been tested against measurement.", "The remaining notes are on the crystal's structure and ground state.", "r²SCAN puts grey tin, the reference for Sn, about 0.1 eV per atom too far below white tin, the metal (against the real difference in Mehl et al., arXiv:2010.07168). So a metal's formation energy can be about 0.1 eV too high for each Sn atom, as our fit to measured intermetallics also finds, with a wide scatter. That changes its energy above the hull only where elemental Sn is a competing phase."], "caution": "The crystal's structure or ground state is in some doubt; see the notes after the results.", "structure": {"cell": {"a": 4.034, "c": 20.125}, "sites": [["In", "1a", 0, 0, 0], ["In", "2g", 0, 0, 0.235], ["Ga", "1c", 0.5, 0.5, 0], ["Ga", "1d", 0.5, 0.5, 0.5], ["Ga", "2h", 0.5, 0.5, 0.2786], ["Ga", "4i", 0, 0.5, 0.1194], ["Ga", "4i", 0, 0.5, 0.3766], ["Sn", "1b", 0, 0, 0.5]], "relaxed_in": "r²SCAN", "starting_structure": "a calculated one from the Alexandria database"}, "values": {"unscreened_plasma_energy_of_free_electrons_eV": 8.8, "least_unscreened_plasma_energy_over_polarisations_eV": 6.96, "polarisation_of_plasmon_and_onset": "across c", "lowest_plasmon_eV": 12.94, "interband_onset_eV": null, "reflectance_percent": {"450 nm": 90, "550 nm": 89, "633 nm": 88, "650 nm": 88}, "permittivity_at_633_nm": {"ε1": -49, "ε2": 25}, "interband_ε2": {"0.5 eV": 202, "0.75 eV": 110, "1 eV": 64, "1.25 eV": 56, "1.5 eV": 44, "2 eV": 23, "3 eV": 6.5, "5 eV": 1.4}, "plasmonic_quality_−ε1/ε2_at_633_nm": 2.0, "colour_CIELAB": {"L*": 96, "a*": 0, "b*": 0, "C*": 0}, "sunlight_absorbed_by_an_opaque_piece_percent": 10, "daylight_through_a_10_nm_film_percent": 9, "width_of_hyperbolic_range_eV": 0.0, "absorption_of_a_small_sphere_in_water_um2_per_um3": {"400 to 700 nm": 3.2, "700 to 1350 nm": 0.95}, "mean_interband_ε2_from_800_to_2500_nm": 84}, "ground_state": {"method": "r²SCAN", "program": "dft", "energy_above_hull_meV_per_atom": 149, "magnetic_order": "none"}, "notes_on_the_results": {"notes": ["The free electrons' plasma energy is 8.80 eV (9.6 across c and 7.0 along c). The plasmon is given for light polarised across c, where the crystal conducts best. With the transitions between bands, the lowest plasmon lies at 12.94 eV, where that polarisation's ε₁ rises through zero and ε₂, with the free electrons' part, is 0.08.", "For light polarised across c, the ε₂ of the transitions between bands is already over 1 at 0.3 eV, the lowest energy that is looked at, so no onset is given. A clear window, in which it stays under 1 just above the plasmon, is looked for only where the plasmon lies under 5 eV.", "The absorption of a small sphere of it in water has no strong, clear peak between 0.5 and 5 eV, but rises to 37 μm² per μm³ by 5 eV. The sphere's plasmon needs ε₁ near −3.5 and a small ε₂.", "The remaining notes are on the crystal's structure and ground state.", "The crystal's relaxation moved far from the starting structure.", "Started from a learned potential's guess instead, DFT relaxes the crystal into another form, with space group P4/mmm and 20.50 Å³ per atom, which is 3 meV per atom lower."]}, "run_times": {"this_property": ["r²SCAN single point with independent-particle optics (16 atoms, 256 k-points, 128-point k-mesh for the optics, 206 bands, k·p interpolation between the k-points): 3.2 min on 4 vCPUs (Intel Xeon)."]}}